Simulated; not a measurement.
{"formula": "Ni2TiSi", "space_group": "Cmcm", "property": "band gap", "method": {"name": "HSE06, without phonons or spin–orbit coupling", "program": "dft", "known_error": "In our tests HSE06 closed several narrow gaps, of up to 0.3 eV, and an optical one of 0.75 eV. A zero can also be false where the real crystal has a lower symmetry."}, "structure": {"cell": {"a": 3.528, "b": 8.878, "c": 6.297}, "sites": [["Ni", "8f", 0, 0.1365, 0.0521], ["Ti", "4c", 0, 0.4383, 0.25], ["Si", "4c", 0, 0.7234, 0.25]], "relaxed_in": "r²SCAN", "starting_structure": "a guess, made by putting other elements into a known structure and scaling its cell"}, "values": {"band_gap_eV": 0.0}, "ground_state": {"method": "r²SCAN", "program": "dft", "energy_above_hull_meV_per_atom": 88, "band_gap_eV": 0.0, "magnetic_order": "none"}, "notes_on_the_results": {"notes": ["The remaining notes are on the crystal's structure and ground state.", "Another structure of this formula, one from Alexandria in space group P6_3/mmc, lies 45 meV per atom below the crystal."]}, "run_times": {"this_property": ["HSE06 single point with band energies (8 atoms, 162 k-points, bands at 11 k-points): 22 s on 16 vCPUs (Intel Xeon)."]}}